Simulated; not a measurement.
{"formula": "Ca2LuTaO6", "space_group": "P2_1/c", "property": "relaxed structure and formation energy", "method": {"name": "r²SCAN", "program": "dft", "known_error": "On oxides and halides in our tests, it missed measured formation enthalpies by 0.07 eV per atom and volumes by 1% on average. Its competing phases and elements may have used any of our builds. Put on one zero, their energies agreed within 0.13 meV per atom in nine of ten, but about one magnetic run in fifty ended in another state."}, "notes": ["A learned potential took the relaxation's first steps, and DFT finished it. No distortion of lower symmetry was looked for, except any that an order of spins or orbitals brings, so the crystal may be unstable against one.", "The values with spin–orbit coupling rest on a further run, with no atom moved. All the others leave it out.", "The hull is built from a list of measured and predicted phases of these elements, in the same method. Most of those were relaxed by a learned potential and then loosely by DFT, which in a few left the potential's cell as it was.", "In our tests the cohesive energies of 22 transition metals missed by 0.4 eV per atom on average, and a compound carries its elements' errors in proportion.", "A label such as O1 counts that element's sites, in the structure's order.", "The formation energy is relative to fcc Ca, hcp Lu (ferromagnetic in r²SCAN, unlike the real metal; the moments lower that metal by about 25 meV per Lu atom), bcc Ta and O₂ molecules.", "In a wide-gap oxide of Ti, V, Nb, Ta, Mo or W, the gap in r²SCAN is typically 0 to 15% below the measured edge of absorption, by our tests.", "With spin–orbit coupling a gap in r²SCAN is usually too narrow, so it needn't be nearer the real one than the gap without."], "values": {"formation_energy_eV_per_atom": -3.483, "energy_above_hull_meV_per_atom": 0, "cohesive_energy_eV_per_atom": 6.83, "band_gap_eV": 4.42, "gap_is_direct": true, "least_direct_gap_eV": 4.42, "density_g_per_cm3": 6.91, "volume_Å3_per_atom": 12.79, "magnetic_order": "none", "formation_energy_with_spin_orbit_eV_per_atom": -3.481, "band_gap_with_spin_orbit_eV": 4.2, "least_direct_gap_with_spin_orbit_eV": 4.2, "dimensions_of_bonding": 3, "is_polar": false, "nearest_neighbours_Å": {"Ta–O": 1.99, "Lu–O": 2.19, "Ca–O": 2.32}, "neighbours": {"Ca": "8 O at 2.32 to 2.89 Å [1 more O at 3.35 Å]", "Lu": "6 O (2 at 2.19 and 4 at 2.20 Å) [LuO₆ octahedron, angles 87 to 93°]", "Ta": "6 O (2 at 1.99 and 4 at 2.00 Å) [TaO₆ octahedron]", "O1": "1 Ta at 2.00 Å, 1 Lu at 2.20 Å and 2 Ca at 2.32 and 2.43 Å", "O2": "1 Ta at 1.99 Å, 1 Lu at 2.19 Å and 3 Ca (1 at 2.35, 1 at 2.66 and 1 at 2.82 Å)", "O3": "1 Ta at 2.00 Å, 1 Lu at 2.20 Å and 3 Ca (1 at 2.36, 1 at 2.62 and 1 at 2.89 Å)"}, "shortest_distances_of_other_pairs_Å": {"Ca–Lu": 3.25, "Ca–Ta": 3.27, "Ca–Ca": 3.89, "Lu–Ta": 3.99}, "lowest_mixture_of_other_formulas": [{"formula": "Ca4Ta2O9", "space_group": "P2_1/c", "share_of_atoms": 0.75, "formation_energy_eV_per_atom": -3.342, "structure_is_from": "the Materials Project"}, {"formula": "Lu2O3", "space_group": "Ia-3", "share_of_atoms": 0.25, "formation_energy_eV_per_atom": -3.86, "structure_is_from": "the Materials Project"}], "energy_above_that_mixture_meV_per_atom": -11}, "structure": {"cell": {"a": 5.555, "b": 5.764, "c": 9.725, "beta": 124.79}, "sites": [["Ca", "4e", 0.262, 0.0532, 0.7477], ["Lu", "2a", 0, 0, 0], ["Ta", "2d", 0.5, 0, 0.5], ["O", "4e", 0.1554, 0.0429, 0.2636], ["O", "4e", 0.2636, 0.6877, 0.0534], ["O", "4e", 0.3783, 0.2134, 0.0614]], "relaxed_in": "r²SCAN", "before_relaxation": {"source": "a guess, made by putting other elements into a known structure and scaling its cell", "space_group": "P2_1/c", "cell": {"a": 5.558, "b": 5.776, "c": 9.734, "beta": 124.82}, "sites": [["Ca", "4e", 0.2609, 0.0542, 0.7471], ["Lu", "2a", 0, 0, 0], ["Ta", "2d", 0.5, 0, 0.5], ["O", "4e", 0.1503, 0.0445, 0.2609], ["O", "4e", 0.2591, 0.6874, 0.0541], ["O", "4e", 0.3793, 0.2088, 0.0624]]}}, "notes_on_the_results": {"notes": ["Through its 8 O, Ca shares faces with 1 Lu and 1 Ta, edges with 4 Ca, 2 Lu and 2 Ta, and corners with 6 Ca, 1 Lu and 1 Ta. Through its 6 O, Lu shares faces with 2 Ca, edges with 4 Ca, and corners with 2 Ca and 6 Ta. Through its 6 O, Ta shares faces with 2 Ca, edges with 4 Ca, and corners with 2 Ca and 6 Lu.", "Another structure of this formula, one built by analogy with a form of Ca₂NdTaO₆, in space group Pc, lies 40 meV per atom above the crystal.", "The relaxed crystal is itself among the listed phases, one from our own calculations.", "No moments survive from a start with parallel spins.", "The band gap is direct, at Γ."]}, "run_times": {"relaxation_and_ground_state": ["The learned potential PET-MAD, first guess at the structure, which DFT may not use (20 atoms): 8 s on 4 vCPUs (AMD EPYC).", "r²SCAN single point, 2 runs (20 atoms): 8 s (24 k-points) and 23 s (36 k-points, spin-polarised) on 4 vCPUs (Intel Xeon).", "r²SCAN single point (20 atoms, 150 k-points): 9 s on 16 vCPUs (Intel Xeon).", "r²SCAN relaxation (20 atoms, 36 k-points, 5 steps): 10 s on 16 vCPUs (Intel Xeon).", "r²SCAN single point with band energies (20 atoms, 36 k-points, bands at 96 k-points): 24 s on 16 vCPUs (Intel Xeon).", "r²SCAN single point with band energies (20 atoms, 36 k-points, bands at 21 k-points): 18 s on 4 vCPUs (Intel Xeon).", "r²SCAN+SOC single point with band energies, 2 runs (20 atoms, 24 k-points): 12 s (bands at 12 k-points) and 12 s (with a search for the band edges over many further k-points) on 16 vCPUs (Intel Xeon).", "Together these used 22 vCPU-minutes."]}}